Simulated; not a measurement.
{"formula": "Ag8SiS6", "space_group": "Pna2_1", "property": "the gap in a hybrid whose share of exact exchange follows the crystal's screening", "method": {"name": "a dielectric-dependent hybrid, starting from the crystal as relaxed in r²SCAN", "program": "dft", "run_in": "DD-r²SCANH with spin–orbit coupling", "in_general": "DD-r²SCANH is r²SCAN with a share 1/ε∞ of exact exchange at every range. Elements beyond Ni bring spin–orbit coupling, except beside some lanthanides. Zero-point motion, narrowing wide gaps by up to 1 eV, is omitted. Allowing for both, over 39 solids (Riemelmoser et al., 2026, Nat. Commun. 17, 8323) its mean error was 0.1 eV for gaps under 4.5 eV and 0.4 above. HSE06 rivals it only below 2 eV. The DFT code gives the permittivity and the levels, and our own scripts find the band edges among them.", "caveats": ["This hybrid has no fitted number, but its authors chose r²SCAN as its base by agreement with measured band gaps, and this crystal may have been among those compared."]}, "notes": ["The DFT code calculated the crystal as relaxed in r²SCAN, with no atom moved, in the dielectric-dependent hybrid DD-r²SCANH, which here is r²SCAN with 13.0% exact exchange at every range."], "values": {"band_gap_by_DD-r²SCANH_in_eV": 1.85, "excess_of_the_least_direct_gap_over_the_band_gap_by_DD-r²SCANH_in_eV": 0, "electronic_permittivity_by_r²SCAN": 7.71}, "structure": {"cell": {"a": 15.084, "b": 7.463, "c": 10.571}, "sites": [["Ag", "4a", 0.0125, 0.0155, 0], ["Ag", "4a", 0.0611, 0.2333, 0.2249], ["Ag", "4a", 0.0684, 0.5717, 0.9063], ["Ag", "4a", 0.0888, 0.607, 0.5813], ["Ag", "4a", 0.1325, 0.2682, 0.7569], ["Ag", "4a", 0.2243, 1.0028, 0.9708], ["Ag", "4a", 0.2308, 0.8765, 0.5767], ["Ag", "4a", 0.2404, 0.6299, 0.7915], ["Si", "4a", 0.1233, 0.732, 0.2378], ["S", "4a", 0.0075, 0.7275, 0.1214], ["S", "4a", 0.1137, 0.8259, 0.7559], ["S", "4a", 0.1214, 0.502, 0.3589], ["S", "4a", 0.1204, 0.269, -0.0058], ["S", "4a", 0.1275, 0.9642, 0.3579], ["S", "4a", 0.236, 0.728, 0.1166]], "relaxed_in": "r²SCAN", "starting_structure": "a measured one from the Crystallography Open Database"}, "notes_on_the_results": {"notes": ["That share is the inverse of the electronic permittivity, which by perturbation theory in r²SCAN is 7.71, the mean of the principal values 7.48, 7.69 and 7.95.", "Band gap in DD-r²SCANH, with spin–orbit coupling: 1.85 eV, direct, at Γ. Without the coupling the band gap is 1.86 eV."]}, "run_times": {"this_calculation": ["r²SCAN DFPT permittivity and Born charges with their ground state (60 atoms, 24 k-points, further k-points of its own for the field's response): 11 min on 16 vCPUs (AMD EPYC).", "r²SCAN-based global hybrid single point with band energies (60 atoms, 4 k-points, bands at 1 k-point): 6.7 min on 32 vCPUs (AMD EPYC).", "r²SCAN+SOC single point with band energies (60 atoms, 8 k-points, with a search for the band edges over many further k-points): 3.4 min on 16 vCPUs (AMD EPYC).", "r²SCAN-based global hybrid+SOC single point (60 atoms, 4 k-points): 46 min on 32 vCPUs (AMD EPYC).", "Together these used 32 vCPU-hours."]}}